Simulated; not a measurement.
{"capacitor": "A film of tetragonal (P4mm) PbTiO₃ (001), 17 cation planes thick, ending in PbO, at the polar bulk's lattice, between Pd(001) electrodes", "model": "It's a periodic stack at 0 K, which starts as one domain with abrupt, coherent interfaces, though the search may move their outermost anions. One slab of the electrode joins the film's top to the next image's bottom, which shorts the capacitor. The cell's area is 15.0 Å², each plane has 1 of the film's cations, and the electrodes are strained onto it. All but three planes at each face of the film move sideways as one, so in its middle the octahedra can't tilt, nor the film polarise in its plane. Each electrode is centred on the fourfold axis of a simple perovskite's cell, and the stack is held to whatever symmetry it has.", "method": "Plane-wave PAW DFT in VASP 6.6.1 at 520 eV, with 6 irreducible k-points, Gaussian smearing of 0.15 eV and no spin. For each face the learned potential PET-MAD proposed structures, from the registries that keep a simple perovskite's fourfold axis, at one orientation of the electrode. Where it found several low ones, they were ranked by three DFT steps each, in a film of 9 cation planes whose middle was held as in the bulk. The whole stack's atoms and its third cell vector were then relaxed in r²SCAN+rVV10, with PET-MAD proposing the steps. Every other method is a single point on that structure. A barrier is the distance from the Fermi level to the film's band edge, extrapolated to its outermost cations along the straight line of the electrostatic potential at its middle's atoms, whose slope is the field. In a polar (001) fluorite that line is fitted with a tail from each face, which falls to 31% a plane, so its field is the one that the middle would have without the faces' distortions. r²SCAN+rVV10's edges are those of a crystal that repeats the film's middle, on a Γ-centred mesh and without spin–orbit coupling. Each other method's edges are those, moved by its difference from r²SCAN+rVV10 in the bulk. r²SCAN+rVV10, PBEsol, LDA and RPBE, whose gaps are too small, are each self-consistent in the whole stack, as is TASK, whose gap is wider. The values with HSE06's edges keep r²SCAN+rVV10's potential and Fermi level in the stack. HSE06's shift of the bulk's edges is calculated with the PAW file Pb_d, and everything else with Pb_d_GW. The polarisation is the Berry phase of the crystal that repeats the middle, and the displacement field adds the electrons' response to the film's field, by PBEsol's optical permittivity. A layer's offset is null where it lacks a fifth or more of the bulk's anions. A contact is a pair within 1.2 times the sum of its covalent radii, and isn't a bond where anions lie between two metals.", "known_errors": "These ideal interfaces miss our marks against measured ones, which are rough, oxidised and full of defects. Our 52 barriers with HSE06's edges are a mean of 0.6 eV (28%) off, counting three that we couldn't calculate as wholly wrong, and their changes between electrodes 0.47 eV (94%), with 71% of signs right. In GaN the Fermi level always came out too near the valence band, by up to 1.2 eV. In our own tests, HSE06 in the whole stack differed from its edges alone by a mean of 0.15 eV, and by up to 0.7 (25%). An electrode twice as thick moved two stacks' barriers by up to 0.07 eV (3%), and Quantum ESPRESSO matched VASP's PBEsol barriers to a mean of 0.01 eV (under 1%). The barriers' changes on switching also miss our mark. Eight are a mean of 0.7 eV (130%) from measured ones, which is worse than guessing no change. SrRuO₃'s screening length on BaTiO₃ is 2.1 and 3.4 times two measured ones. An electrode twice as thick moved two stacks' changes by 0.05 eV (14 and 10%). Faces of nearly the same energy can have very different barriers, and the search can miss a lower one. Between HfO₂, Hf₀.₅Zr₀.₅O₂ and ZrO₂ on one electrode, beyond the usual shift between those films, 30% of the barriers differed by over 0.25 eV (14% of their mean), and the worst by 2.5 eV, which can reverse the change on switching. So such a difference may come from the face that was found, and not from the film or electrode.", "numerical_checks": "The relaxation took 8 DFT points, and left a largest force of 0.030 eV/Å. A single point with spin ended with moments of up to 0.43 µB, on Pd, and an energy 0.055 eV a cell lower. A finer k-mesh moves PBEsol's barriers by up to 0.038 eV (2.3% of its gap), and the voltage across the film from -0.694 to -0.713 V (by 3%). Spin moves r²SCAN+rVV10's barriers by up to 0.004 eV (0.2% of its gap), and the voltage across the film from -0.785 to -0.791 V (by 1%).", "the_film's_bulk": {"lattice": "stress-free", "atoms_in_its_cell": 5, "that_cell's_r²SCAN+rVV10_edges_A": [3.879, 3.879, 4.179], "angles_deg": [90.0, 90.0, 90.0], "gaps_eV": {"r²SCAN+rVV10": 2.04, "PBEsol": 1.7, "LDA": 1.64, "RPBE": 1.78, "TASK": 2.55, "HSE06": 2.94}, "the_polar_phase's_r²SCAN+rVV10_polarisation_across_the_film_uC_per_cm2": 91.8, "its_PBEsol_optical_permittivity": 6.77}, "the_electrodes": {"crystal": "fcc Pd", "face": "Pd(001)", "r²SCAN+rVV10_bulk_a_b_c_A": [3.899, 3.899, 3.899], "principal_strains_to_fit_the_film_percent": [-0.5, -0.5], "atomic_planes": 5, "atoms_in_its_first_plane": {"Pd": 2}}, "on_switching": {"about": "The downward state is the upward one inverted. Each electrode keeps one registry in both polarities, but its bonding can change. The effective screening length is ε₀ times the barrier's change over the displacement field's, and is negative where that bonding outweighs the imperfect screening.", "either_electrode": {"electron_barrier_with_the_polarisation_pointing_away_less_towards_it_eV": {"r²SCAN+rVV10": 0.79, "PBEsol": 0.69, "LDA": 0.71, "RPBE": 0.73, "TASK": 0.96, "the_methods_agree_in_sign": "yes", "PBEsol_on_a_finer_k-mesh": 0.71, "r²SCAN+rVV10_with_spin": 0.79}, "r²SCAN+rVV10_effective_screening_length_A": 0.043}}, "polarised_upwards": {"outcome": "It stays polar, with 89% of the bulk's polarisation across its middle.", "between_the_outermost_cation_planes_A": 32.99, "barriers_at_the_bottom_and_top_eV": {"HSE06's edges on r²SCAN+rVV10's line-up": {"for_electrons": [1.98, 1.19], "for_holes": [0.93, 1.72]}, "r²SCAN+rVV10": {"for_electrons": [1.46, 0.67], "for_holes": [0.56, 1.34]}, "PBEsol": {"for_electrons": [1.24, 0.54], "for_holes": [0.43, 1.13]}, "LDA": {"for_electrons": [1.19, 0.48], "for_holes": [0.43, 1.13]}, "RPBE": {"for_electrons": [1.28, 0.55], "for_holes": [0.48, 1.21]}, "TASK": {"for_electrons": [1.75, 0.79], "for_holes": [0.77, 1.73]}, "PBEsol_on_a_finer_k-mesh": {"for_electrons": [1.22, 0.5], "for_holes": [0.45, 1.16]}, "r²SCAN+rVV10_with_spin": {"for_electrons": [1.46, 0.67], "for_holes": [0.56, 1.35]}}, "upward_field_in_the_film_MV_per_cm": {"r²SCAN+rVV10": -2.4, "PBEsol": -2.1, "LDA": -2.1, "RPBE": -2.2, "TASK": -2.9}, "r²SCAN+rVV10_in_the_middle": {"upward_polarisation_of_its_structure_at_no_field_uC_per_cm2": 81.8, "upward_displacement_field_uC_per_cm2": 80.4, "strain_across_the_film_percent": -1.2}, "r²SCAN+rVV10_cation_planes_from_the_bottom": {"height_A": [0.0, 1.88, 4.08, 6.01, 8.2, 10.14, 12.32, 14.26, 16.45, 18.39, 20.58, 22.52, 24.71, 26.66, 28.85, 30.8, 32.99], "cations'_offset_above_their_layer's_anions_A": [0.43, 0.27, 0.4, 0.3, 0.4, 0.3, 0.4, 0.3, 0.4, 0.3, 0.4, 0.3, 0.4, 0.3, 0.4, 0.31, 0.4], "that_offset_in_the_bulk_A": [0.47, 0.34, 0.47, 0.34, 0.47, 0.34, 0.47, 0.34, 0.47, 0.34, 0.47, 0.34, 0.47, 0.34, 0.47, 0.34, 0.47], "states_at_the_Fermi_level_per_eV_and_cation": [0.28, 0.055, 0.018, 0.0031, 0.00091, 0.00015, 0.0001, 1.5e-05, 7.9e-06, 2.9e-06, 6.7e-06, 5.4e-05, 0.0001, 0.00085, 0.0032, 0.019, 0.098], "cations'_mean_Bader_charge_e": [1.39, 2.29, 1.43, 2.3, 1.43, 2.3, 1.43, 2.3, 1.43, 2.3, 1.43, 2.3, 1.43, 2.3, 1.43, 2.29, 1.13]}, "r²SCAN+rVV10_interfaces": {"bottom": {"outermost_cations_to_the_electrode's_first_plane_A": 2.56, "that_plane's_buckling_A": 0.27, "outermost_non-metals'_heights_beyond_those_cations_A": {"O": [0.43]}, "contacts_from_the_film_to_the_electrode": [{"pair": "O–Pd", "per_nm2": 6.6, "shortest_and_mean_A": [1.99, 1.99]}, {"pair": "Pb–Pd", "per_nm2": 6.6, "shortest_and_mean_A": [2.69, 2.69]}], "Bader_charge_of_the_electrode's_nearer_half_e_per_nm2": 1.04, "outermost_non-metals'_mean_Bader_charges_e": {"O": -1.09}, "search": "PET-MAD relaxed 4 structures, and DFT tried 2. In J/m² over the chosen one, as the mean of both polarities, they had 0.00, 0.07 in r²SCAN+rVV10, roughly, and 0.00, 0.04 on PET-MAD."}, "top": {"outermost_cations_to_the_electrode's_first_plane_A": 2.5, "that_plane's_buckling_A": 0.19, "outermost_non-metals'_heights_beyond_those_cations_A": {"O": [-0.4]}, "contacts_from_the_film_to_the_electrode": [{"pair": "Pb–Pd", "per_nm2": 6.6, "shortest_and_mean_A": [2.6, 2.6]}], "Bader_charge_of_the_electrode's_nearer_half_e_per_nm2": -1.56, "outermost_non-metals'_mean_Bader_charges_e": {"O": -1.16}, "search": "PET-MAD relaxed 4 structures, and DFT tried 2. In J/m² over the chosen one, as the mean of both polarities, they had 0.00, 0.07 in r²SCAN+rVV10, roughly, and 0.00, 0.04 on PET-MAD."}}, "r²SCAN+rVV10_structure": {"formula": "Pb9O25Ti8Pd10", "cell_A": [[3.879, 0.0, 0.0], [0.0, 3.879, 0.0], [0.0, 0.0, 45.971]], "atoms_x_y_z_A": "Pd 1.94 0.00 -4.57; Pd 0.00 1.94 -4.57; Pd 0.00 0.00 -2.69; Pd 1.94 1.94 -2.42; O 1.94 1.94 -0.43; Pb 0.00 0.00 0.00; O 1.94 0.00 1.61; O 0.00 1.94 1.61; Ti 1.94 1.94 1.88; O 1.94 1.94 3.67; Pb 0.00 0.00 4.08; O 1.94 0.00 5.71; O 0.00 1.94 5.71; Ti 1.94 1.94 6.01; O 1.94 1.94 7.80; Pb 0.00 0.00 8.20; O 1.94 0.00 9.84; O 0.00 1.94 9.84; Ti 1.94 1.94 10.14; O 1.94 1.94 11.93; Pb 0.00 0.00 12.32; O 1.94 0.00 13.96; O 0.00 1.94 13.96; Ti 1.94 1.94 14.26; O 1.94 1.94 16.05; Pb 0.00 0.00 16.45; O 1.94 0.00 18.09; O 0.00 1.94 18.09; Ti 1.94 1.94 18.39; O 1.94 1.94 20.18; Pb 0.00 0.00 20.58; O 1.94 0.00 22.22; O 0.00 1.94 22.22; Ti 1.94 1.94 22.52; O 1.94 1.94 24.31; Pb 0.00 0.00 24.71; O 1.94 0.00 26.35; O 0.00 1.94 26.35; Ti 1.94 1.94 26.66; O 1.94 1.94 28.44; Pb 0.00 0.00 28.85; O 1.94 0.00 30.49; O 0.00 1.94 30.49; Ti 1.94 1.94 30.80; O 1.94 1.94 32.59; Pb 0.00 0.00 32.99; Pd 1.94 1.94 35.40; Pd 0.00 0.00 35.59; Pd 1.94 0.00 37.47; Pd 0.00 1.94 37.47; Pd 1.94 1.94 39.43; Pd 0.00 0.00 39.45"}}, "run_times": ["r²SCAN+rVV10 relaxation of the film's bulk crystal in VASP (5 atoms): 538 s on 32 vCPUs (AMD EPYC).", "r²SCAN+rVV10, PBEsol, LDA, RPBE, TASK band edges of the film's bulk crystal in VASP (5 atoms): 48 s on 32 vCPUs (AMD EPYC).", "r²SCAN+rVV10, HSE06 band edges of the film's bulk crystal in VASP (5 atoms): 689 s on 32 vCPUs (AMD EPYC).", "r²SCAN+rVV10 Berry phases and PBEsol optical permittivity of the film's bulk crystal in VASP (5 atoms): 880 s on 32 vCPUs (AMD EPYC).", "r²SCAN+rVV10 relaxation of an electrode's bulk crystal in VASP (4 atoms): 240 s on 16 vCPUs (AMD EPYC).", "search for an interface's structure with the learned potential PET-MAD, 2 runs (27 atoms): 41 to 43 s each on 8 vCPUs (Intel Xeon).", "first relaxation of a capacitor with the learned potential PET-MAD, 3 runs (32 to 52 atoms): 22 to 26 s each on 8 vCPUs (Intel Xeon).", "r²SCAN+rVV10 relaxation of a capacitor in VASP, with steps from PET-MAD, 3 runs (32 to 52 atoms): 410 to 1,641 s each on 32 vCPUs (AMD EPYC).", "r²SCAN+rVV10 single point of a capacitor in VASP, with Bader charges by critic2 (52 atoms): 415 s on 32 vCPUs (AMD EPYC).", "PBEsol, LDA, RPBE single points of a capacitor in VASP (52 atoms): 356 s on 32 vCPUs (Intel Xeon).", "PBEsol single point of a capacitor in VASP (52 atoms): 254 s on 32 vCPUs (AMD EPYC).", "r²SCAN+rVV10 single point of a capacitor with spin in VASP (52 atoms): 1,487 s on 32 vCPUs (AMD EPYC).", "TASK single point of a capacitor in VASP (52 atoms): 433 s on 32 vCPUs (AMD EPYC).", "r²SCAN+rVV10 band edges and Berry phase of a crystal that repeats the film's middle in VASP (5 atoms): 98 s on 32 vCPUs (Intel Xeon)."]}